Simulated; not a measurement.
{"material": "amorphous Ta₀.₆Mg₀.₄O₁.₉ on 4H-SiC", "family": "amorphous insulators on GaN and silicon carbide", "design": {"channel": "4H-SiC", "host": "Ta", "guest": "Mg", "share": 0.4, "nitrogen": 0}, "what": "one cell of amorphous Ta₀.₆Mg₀.₄O₁.₉", "formula": "Mg15Ta22O70", "method": "Quenched from the melt with the learned potential PET-MAD, which also gave the vibrations, and relaxed with its cell in r²SCAN (our DFT code). The gap with vibrations is from one snapshot, so its difference from the gap at rest is noisy. A gap is at Γ. It passes over one filled level for every 20 anions, and up to as many empty ones that are spread over fewer than ten atoms. The optical permittivity is from r²SCAN in VASP.", "check_against_measurements": {"summary": "Barriers for holes were compared with 18 photoemission values from three groups, mostly of simple oxides on GaN. A change of insulator within one group's values was 0.63 eV off, against 1.03 eV for predicting no change, but among the metal oxides alone it was hardly better than predicting no change. Barriers for electrons failed the same check (1.6 eV off, no better than no change), and oxynitrides, the interface's own dipole and the other properties are unchecked.", "properties": {"barrier for holes": {"bar": "missed, with an error in a change of 0.63 eV, where 0.5 was allowed and predicting no change gives 1.03", "least_change_taken_as_resolved": "0.65 eV"}}, "failed": {"barrier for electrons": "an error in a change of 1.63 eV, against a bar of 0.50 and 1.60 for predicting no change"}}, "known_limit": "Against 12 measured cases on GaN and SiC, ten of this method's conduction edges were within about 0.8 eV, as often high as low. MgO's was about 3 eV too low, and that of an oxide of Al and Ti 1.5 eV too high. So a change in the barrier for electrons between insulators was no better than predicting none.", "caveats": ["By our own rule, a cell is partly crystallised if its cations' strongest Bragg peak is over half a perfect crystal's. Glassy ones have 0.15 to 0.4 of it, and some lie between.", "The hybrid's gaps of these glasses can miss those of real films by about 2 eV either way. Silica's is 9.9 eV against a measured 8.9 (Afanas'ev and Stesmans, 2000), and MgO's barriers on GaN are 2.3 eV for holes and 0.1 for electrons, against a measured 1.2 and 2.8 (Supardan and colleagues, 2019)."], "quench_ps": 14.1, "partly_crystallised": false, "density_g_cm3": 6.256, "optical_permittivity_zz": 3.57, "gap_ev": {"r2scan": 4.107, "hse06": 5.186, "dielectric_dependent_pbe0": 6.239, "dielectric_dependent_pbe0_with_vibrations": 6.437}, "cations": {"Mg": {"anions_around": 4.8, "median_bond_angstrom": 2.033}, "Ta": {"anions_around": 5.5, "median_bond_angstrom": 1.949}}, "largest_force_left_ev_angstrom": 0.043, "structure_from_learned_potential": {"lattice_angstrom": [[11.328, 0.0, 0.0], [0.0, 11.328, 0.0], [0.0, 0.0, 11.328]], "sites_fractional": [["Mg", 0.5023, 0.2816, 0.281], ["O", 0.9925, 0.5145, 0.8544], ["O", 0.2651, 0.4887, 0.9958], ["Mg", 0.0115, 0.3838, 0.1883], ["O", 0.6677, 0.052, 0.08], ["O", 0.8664, 0.1555, 0.4565], ["O", 0.0115, 0.2603, 0.6974], ["Ta", 0.3894, 0.3762, 0.0397], ["O", 0.4966, 0.8825, 0.1839], ["O", 0.4889, 0.3004, 0.4588], ["O", 0.8171, 0.6038, 0.4199], ["O", 0.3723, 0.6798, 0.8765], ["O", 0.9978, 0.9534, 0.441], ["O", 0.1616, 0.06, 0.0608], ["Ta", 0.1154, 0.067, 0.4057], ["Mg", 0.4387, 0.2332, 0.7785], ["Ta", 0.401, 0.9779, 0.2903], ["O", 0.2635, 0.6508, 0.4374], ["Mg", 0.3345, 0.5693, 0.2743], ["Ta", 0.8455, 0.8835, 0.1942], ["O", 0.2357, 0.0109, 0.304], ["Mg", 0.4564, 0.5492, 0.7943], ["Ta", 0.0115, 0.6828, 0.8004], ["O", 0.7314, 0.2554, 0.6665], ["O", 0.2662, 0.1924, 0.699], ["O", 0.6905, 0.221, 0.2813], ["O", 0.7376, 0.8071, 0.1015], ["Ta", 0.4605, 0.4382, 0.5395], ["O", 0.8766, 0.3976, 0.3107], ["O", 0.0922, 0.3006, 0.0522], ["O", 0.3733, 0.5916, 0.6313], ["O", 0.4772, 0.1085, 0.3447], ["Ta", 0.8107, 0.9899, 0.5056], ["Mg", 0.4773, 0.8232, 0.8286], ["O", 0.0364, 0.1361, 0.263], ["Ta", 0.8538, 0.5223, 0.9577], ["O", 0.5862, 0.2059, 0.8805], ["O", 0.8189, 0.8285, 0.5407], ["O", 0.6369, 0.6836, 0.2637], ["Ta", 0.2092, 0.5739, 0.5668], ["Mg", 0.4206, 0.7438, 0.5266], ["O", 0.9236, 0.9974, 0.1127], ["Mg", 0.5365, 0.1394, 0.5079], ["Ta", 0.5562, 0.7445, 0.1272], ["Ta", 0.6461, 0.5862, 0.4006], ["Ta", 0.5424, 0.1168, 0.0154], ["O", 0.6608, 0.0259, 0.528], ["Mg", 0.1287, 0.4138, 0.9143], ["O", 0.5415, 0.2769, 0.0995], ["O", 0.1165, 0.6903, 0.9422], ["Ta", 0.7103, 0.7152, 0.6579], ["Ta", 0.0239, 0.1515, 0.0807], ["Mg", 0.8477, 0.1388, 0.2807], ["O", 0.8812, 0.2475, 0.1381], ["Ta", 0.8744, 0.2483, 0.5989], ["O", 0.4671, 0.5573, 0.4085], ["O", 0.8847, 0.0535, 0.6571], ["O", 0.9609, 0.5173, 0.0886], ["O", 0.0064, 0.8583, 0.8057], ["O", 0.3921, 0.858, 0.672], ["O", 0.2178, 0.0035, 0.5412], ["O", 0.1975, 0.416, 0.756], ["O", 0.4547, 0.0993, 0.6535], ["O", 0.5724, 0.7592, 0.964], ["O", 0.6357, 0.4491, 0.2936], ["O", 0.9856, 0.1215, 0.9145], ["O", 0.8696, 0.4006, 0.5415], ["O", 0.0381, 0.6481, 0.4882], ["O", 0.6549, 0.8297, 0.7543], ["Ta", 0.1674, 0.3068, 0.6385], ["O", 0.6344, 0.4765, 0.5355], ["O", 0.1206, 0.2104, 0.4865], ["Ta", 0.9634, 0.5062, 0.4379], ["O", 0.4159, 0.8726, 0.4092], ["O", 0.9497, 0.7695, 0.2531], ["O", 0.7656, 0.4282, 0.8495], ["O", 0.083, 0.4494, 0.5498], ["O", 0.287, 0.4083, 0.5364], ["O", 0.8462, 0.6826, 0.926], ["O", 0.7982, 0.9644, 0.8846], ["O", 0.2124, 0.6498, 0.1692], ["O", 0.4276, 0.6424, 0.1273], ["O", 0.135, 0.6648, 0.6957], ["O", 0.3742, 0.3967, 0.2073], ["O", 0.6076, 0.7137, 0.5193], ["Mg", 0.6409, 0.356, 0.9498], ["Ta", 0.2991, 0.9987, 0.9866], ["O", 0.6287, 0.5956, 0.7352], ["O", 0.067, 0.4992, 0.3063], ["O", 0.4915, 0.389, 0.701], ["O", 0.4974, 0.4548, 0.9429], ["Mg", 0.0471, 0.6335, 0.1913], ["O", 0.791, 0.9696, 0.3259], ["Ta", 0.2683, 0.6689, 0.0089], ["Mg", 0.953, 0.7804, 0.4358], ["Ta", 0.9293, 0.0041, 0.813], ["Mg", 0.7274, 0.815, 0.923], ["O", 0.4607, 0.993, 0.9129], ["O", 0.3515, 0.2421, 0.9495], ["O", 0.7365, 0.4456, 0.0683], ["O", 0.2438, 0.9972, 0.8246], ["Mg", 0.6795, 0.4227, 0.6973], ["O", 0.2916, 0.8446, 0.0321], ["O", 0.3947, 0.0695, 0.1147], ["Ta", 0.3186, 0.0073, 0.6707], ["Ta", 0.7495, 0.357, 0.2161], ["O", 0.8729, 0.6716, 0.6993]]}, "structure_after_r2scan": {"lattice_angstrom": [[11.318, -0.006, -0.063], [-0.006, 11.379, 0.06], [-0.063, 0.06, 11.265]], "sites_fractional": [["Mg", 0.5036, 0.2808, 0.2833], ["O", 0.9938, 0.5151, 0.8531], ["O", 0.2657, 0.49, 0.9956], ["Mg", 0.0115, 0.3826, 0.1902], ["O", 0.6697, 0.0529, 0.0844], ["O", 0.8654, 0.1534, 0.4541], ["O", 0.0118, 0.2577, 0.6955], ["Ta", 0.3902, 0.3775, 0.0395], ["O", 0.4953, 0.8824, 0.1853], ["O", 0.4871, 0.3008, 0.4611], ["O", 0.8149, 0.6007, 0.4225], ["O", 0.3723, 0.6807, 0.8775], ["O", 0.0009, 0.9546, 0.4423], ["O", 0.1615, 0.0654, 0.059], ["Ta", 0.116, 0.0693, 0.4051], ["Mg", 0.4385, 0.2342, 0.7781], ["Ta", 0.4017, 0.9804, 0.2916], ["O", 0.2634, 0.6519, 0.4384], ["Mg", 0.3356, 0.5679, 0.2745], ["Ta", 0.8478, 0.8822, 0.1927], ["O", 0.2368, 0.0169, 0.3034], ["Mg", 0.4581, 0.5513, 0.7951], ["Ta", 0.0124, 0.6832, 0.8002], ["O", 0.7279, 0.2529, 0.6607], ["O", 0.2679, 0.1921, 0.6982], ["O", 0.6881, 0.2238, 0.2859], ["O", 0.7385, 0.8062, 0.1004], ["Ta", 0.4589, 0.4383, 0.5403], ["O", 0.8758, 0.3996, 0.308], ["O", 0.0897, 0.3015, 0.0529], ["O", 0.3748, 0.5908, 0.6319], ["O", 0.4794, 0.1083, 0.3482], ["Ta", 0.8109, 0.987, 0.504], ["Mg", 0.4763, 0.8263, 0.829], ["O", 0.0326, 0.1368, 0.2615], ["Ta", 0.8549, 0.5206, 0.9558], ["O", 0.5856, 0.2065, 0.8819], ["O", 0.821, 0.8257, 0.537], ["O", 0.6389, 0.6867, 0.2643], ["Ta", 0.2072, 0.5747, 0.5674], ["Mg", 0.4191, 0.7448, 0.5284], ["O", 0.9287, 0.9919, 0.1083], ["Mg", 0.5419, 0.1414, 0.5119], ["Ta", 0.5568, 0.7474, 0.1271], ["Ta", 0.6449, 0.5856, 0.3998], ["Ta", 0.5436, 0.1171, 0.0177], ["O", 0.661, 0.0212, 0.5265], ["Mg", 0.1287, 0.4141, 0.9149], ["O", 0.544, 0.2772, 0.1006], ["O", 0.116, 0.6902, 0.9446], ["Ta", 0.7108, 0.7127, 0.656], ["Ta", 0.0212, 0.1523, 0.0795], ["Mg", 0.8412, 0.1378, 0.2784], ["O", 0.8753, 0.2467, 0.1357], ["Ta", 0.8724, 0.2437, 0.5973], ["O", 0.4659, 0.5557, 0.4071], ["O", 0.8829, 0.0516, 0.6566], ["O", 0.9621, 0.5153, 0.088], ["O", 0.0017, 0.8567, 0.8085], ["O", 0.392, 0.8594, 0.6729], ["O", 0.2192, 0.0058, 0.5415], ["O", 0.1989, 0.4131, 0.7575], ["O", 0.4573, 0.0999, 0.6554], ["O", 0.5715, 0.7632, 0.9629], ["O", 0.6353, 0.451, 0.292], ["O", 0.9791, 0.124, 0.9142], ["O", 0.8711, 0.3952, 0.5379], ["O", 0.0389, 0.6464, 0.4888], ["O", 0.6565, 0.8268, 0.7506], ["Ta", 0.1666, 0.3064, 0.6388], ["O", 0.6338, 0.476, 0.536], ["O", 0.1207, 0.2121, 0.4844], ["Ta", 0.9619, 0.5055, 0.4374], ["O", 0.4135, 0.874, 0.4107], ["O", 0.9517, 0.7688, 0.2548], ["O", 0.7688, 0.4222, 0.8488], ["O", 0.0825, 0.4499, 0.5517], ["O", 0.2857, 0.4096, 0.5367], ["O", 0.8458, 0.6804, 0.9254], ["O", 0.7931, 0.9648, 0.8828], ["O", 0.2135, 0.648, 0.1705], ["O", 0.4286, 0.6441, 0.1268], ["O", 0.1373, 0.6654, 0.6976], ["O", 0.3759, 0.3959, 0.2076], ["O", 0.6058, 0.7122, 0.5177], ["Mg", 0.6413, 0.3558, 0.9496], ["Ta", 0.2973, 0.0002, 0.9873], ["O", 0.6311, 0.5935, 0.7363], ["O", 0.0673, 0.4987, 0.3076], ["O", 0.4932, 0.3893, 0.7028], ["O", 0.4991, 0.456, 0.9438], ["Mg", 0.0473, 0.6332, 0.1904], ["O", 0.7933, 0.969, 0.323], ["Ta", 0.2697, 0.6699, 0.0104], ["Mg", 0.961, 0.7833, 0.4374], ["Ta", 0.9261, 0.003, 0.8149], ["Mg", 0.7283, 0.8126, 0.9211], ["O", 0.4588, 0.9957, 0.9139], ["O", 0.3523, 0.2453, 0.949], ["O", 0.735, 0.4492, 0.0669], ["O", 0.2416, 0.9973, 0.8246], ["Mg", 0.6802, 0.4198, 0.6967], ["O", 0.2879, 0.8462, 0.0335], ["O", 0.3956, 0.0713, 0.1159], ["Ta", 0.3202, 0.0093, 0.6718], ["Ta", 0.7472, 0.3576, 0.2147], ["O", 0.8748, 0.6697, 0.6971]]}, "run_times": ["r²SCAN and HSE06 on the channel's crystal in our DFT code (8 atoms): 8 s on 16 vCPUs (Intel Xeon).", "melt, quench and vibrations of the glass with PET-MAD, 6 runs (107 atoms): 2,184 to 2,443 s each on 4 vCPUs (AMD EPYC).", "r²SCAN relaxation of the glass in our DFT code, 6 runs (107 atoms): 145 to 549 s each on 16 vCPUs (AMD EPYC, Intel Xeon).", "levels of the glass in our DFT code, once with HSE06 and twice with dielectric-dependent PBE0, 6 runs (107 atoms): 219 to 254 s each on 16 vCPUs (AMD EPYC).", "melt and quench of the insulator on the channel with PET-MAD, 10 runs (276 atoms): 1,076 to 2,020 s each on 16 vCPUs (AMD EPYC).", "r²SCAN relaxation of the stack in our DFT code, 10 runs (372 atoms): 236 to 366 s each on 16 vCPUs (AMD EPYC, Intel Xeon)."]}